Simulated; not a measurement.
{"formula": "ZnS", "space_group": "P6_3mc", "property": "point defect", "of": {"defect": "interstitial S"}, "method": {"name": "r²SCAN supercell at one k-point, searched from several starting structures in PBEsol, corrected for its size, and set against HSE06's band edges, with the energies of the states that are stable or nearly so from a larger supercell of 96 atoms", "program": "VASP 6.6.1, with our DFT code for the band edges and the permittivity, and pydefect 0.10.1 for the correction", "known_error": "This sort of defect wasn't checked systematically, but donors' levels deeper than 0.1 eV were 0.4 eV from measured ones on average, and anion vacancies' 0.6 eV; formation energies were 0.5 eV off for Schottky and Frenkel pairs, nearly all in halides, and a like calculation of neutral oxygen vacancies was 0.8 eV off; those tests had no larger supercell."}, "notes": ["Charges from +2 to −2 were calculated, in a supercell of 48 atoms whose images lie 9.8 Å apart. There, at one mean-value k-point, away from Γ, VASP relaxed 19 defect structures with PBEsol, and then, with r²SCAN, the best at each charge that the defect held. A relaxation stops, often at its first step in the second functional, once it is predicted to gain under 4 meV more in the first or 8 meV in the second, and that gain is counted. One that runs out of steps may have up to 50 meV left. The size correction (after Kumagai and Oba) uses a static permittivity of 8.2 to 8.8 by axis.", "The remaining notes are on the crystal's structure and ground state.", "The gap in r²SCAN is typically 20 to 30% too narrow, by our tests."], "caution": "Some of these results are doubtful; see the notes after them.", "structure": {"cell": {"a": 3.806, "c": 6.245}, "sites": [["Zn", "2b", "1/3", "2/3", 0], ["S", "2b", "1/3", "2/3", 0.3743]], "relaxed_in": "r²SCAN", "starting_structure": "a measured one from the Crystallography Open Database"}, "values": {"host_band_gap_eV": 3.44, "stable_charges": [2, 1, 0, -2], "transition_levels": [{"charges": "+2/+1", "above_valence_band_eV": 0.0, "below_conduction_band_eV": 3.44}, {"charges": "+1/0", "above_valence_band_eV": 0.64, "below_conduction_band_eV": 2.79}, {"charges": "0/-2", "above_valence_band_eV": 3.12, "below_conduction_band_eV": 0.31}], "formation_energy_with_fermi_level_at_valence_band_top_eV": {"+2": 1.6, "+1": 1.6, "0": 2.24, "-1": 5.75, "-2": 8.49}, "formation_energy_with_fermi_level_in_mid_gap_eV": 2.24, "growth_for_these_energies": {"favours_the_defect": "most", "chemical_potentials_from_elements_at_0_K_eV": {"S": 0.0}, "in_equilibrium_with": ["elemental S"]}, "opposite_growth": {"chemical_potentials_from_elements_at_0_K_eV": {"S": -1.96}, "in_equilibrium_with": ["elemental Zn"], "adds_to_formation_energy_eV": 1.96}, "unpaired_electrons": {"+2": 0, "+1": 1, "0": 0, "-2": 0}, "capture_of_a_carrier": {"charge_before": -2, "captures": "hole", "zero_phonon_line_eV": 2.74, "relaxation_energy_eV": 1.0, "mean_phonon_energy_meV": 17, "huang_rhys_factor": 59.3, "classical_barrier_to_nonradiative_capture_eV": 0.75, "emission_peak_if_radiative_eV": 1.74, "emission_width_at_300_K_eV": 0.55}}, "ground_state": {"method": "r²SCAN", "program": "our DFT code", "energy_above_hull_meV_per_atom": 0, "magnetic_order": "none"}, "notes_on_the_results": {"notes": ["Aligned by the mean electrostatic potential, HSE06's valence-band top lies 0.46 eV below r²SCAN's, and its conduction-band bottom 0.20 eV above r²SCAN's, whose gap is 2.78 eV with the supercell's settings. Unless it is said below, a deep level stays put while those edges move, so its depth changes by that edge's shift.", "With r²SCAN, VASP also relaxed the states that are stable or nearly so in a larger supercell, of 96 atoms whose images lie 12.5 Å apart, and corrected them likewise. That changed their energies by −0.03 eV at +2, −0.06 eV at +1, −0.11 eV at 0, −0.01 eV at −1 and +0.13 eV at −2. The results include those changes, while the structures, the relaxation that follows a capture and any other state's energy are the first cell's. Counting from the valence-band top, the first cell alone gave (+2/+1) at 0.04 eV; (+1/0) at 0.69 eV; (0/−2) at 3.00 eV. A still larger cell might move (0/−2) and the formation energy by up to as much again, either way.", "The level (0/−2) takes more than one electron at once (negative U), and there the charge −1 lies 0.38 eV higher.", "At a charge of −2, it has 6 Zn at 2.37 to 2.65 Å and 1 S at 2.87 Å. At a charge of 0, it has 1 S at 2.03 Å and 2 Zn at 2.27 to 2.32 Å, and one S atom has moved 1.1 Å away from it. At a charge of +1, with one unpaired electron and 67% of the atoms' spin on two S, it has 1 S at 1.98 Å and 1 Zn at 2.32 Å, and one S atom has moved 1.1 Å away from it. At a charge of +2, it has 2 S at 2.06 to 2.12 Å and 1 Zn at 2.37 Å, and 2 S atoms have moved 0.6 to 0.8 Å off their sites.", "At a charge of −2 the defect can capture a hole from the valence-band top, which frees 2.74 eV. The atoms then move, by 11.5 amu^½ Å in mass-weighted distance, and give 1.00 eV to phonons, so the emission peaks at 1.74 eV. Of that relaxation, 0.12 eV is the correction for the cell's size, mostly for the ions' polarisation beyond it. The motion and its forces are only those within the cell. By the forces that set off that motion, the phonons' mean energy is 17 meV, and so the Huang–Rhys factor is 59. That makes the band 0.31 eV wide at half its height in the cold, and 0.55 eV at 300 K. The two states' parabolas cross 0.75 eV up, which is the classical barrier to capture without light. Any error in HSE06's gap passes into these energies. This capture is at the level (−1/−2), 2.74 eV above the valence-band top and 0.70 eV below the conduction-band bottom. That isn't among the levels above, since the state at a charge of −1 misses being stable by 0.38 eV where it comes nearest. In that state, with one unpaired electron and 77% of the atoms' spin on two S, it has 3 Zn at 2.22 to 2.49 Å and 1 S at 2.62 Å, and one S atom has moved 1.3 Å away from it. Stiff modes rule the phonons' mean energy, so the Huang–Rhys factor is a lower bound. In our tests in GaN, this method's emission peaks were 0.15 to 0.9 eV too low.", "That near the valence-band top, and at so high a charge, (+2/+1) may not lie in the gap at all, given the error of the correction for the cell's size.", "The level (+2/+1) lies inside r²SCAN's own valence band, and would leave the gap if it moved with that edge to HSE06's. Each charge's spin was chosen at a k-point that splits degenerate levels, and in PBEsol unless another came close there, so a higher one may be the true one. Only the nearest neighbours are listed, so longer bonds may be left out. HSE06 often makes so wide a gap too narrow, by a few tenths of an eV or, in the widest, by over 2 eV, so levels may lie further from one edge or both than is given, and one just inside the true gap may be missed. The edges' error also passes into the formation energies of charged states, and of those with a shallow or localised carrier.", "Another form of this crystal is 3 meV per atom lower, so this one may be unstable to a distortion that this supercell can't hold."]}, "run_times": {"this_property": ["Our DFT code, r²SCAN single point (4 atoms, 144 k-points): 4 s on 4 vCPUs (Intel Xeon 6975P-C).", "Our DFT code, HSE06 single point (4 atoms, 144 k-points): 5 s on 16 vCPUs (AMD EPYC).", "Our DFT code, r²SCAN single point with band energies (4 atoms, 320 k-points, bands at 4 k-points): 2 s on 4 vCPUs (AMD EPYC 9R45).", "Our DFT code, r²SCAN DFPT Γ-point phonons, permittivity and Born charges with their ground state (4 atoms, 245 k-points, further k-points of its own for the field's response): 39 s on 4 vCPUs (Intel Xeon Platinum 8488C).", "pydefect, finite-size charge corrections, 32 runs: 2 to 4 s each on 4 vCPUs (AMD EPYC), summing to 88 s.", "Its runs, timed or not, include those on the perfect crystal, and any on an element, but not those behind its hull of competing phases."]}}